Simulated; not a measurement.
{"formula": "Na4GeSe4·14H2O", "space_group": "C2", "property": "relaxed structure and formation energy", "method": {"name": "r²SCAN+rVV10", "program": "dft", "known_error": "On layered crystals in our tests, it missed measured formation enthalpies by 0.08 eV per atom and volumes by 1.9% on average. Its competing phases and elements may have used any of our builds. Put on one zero, their energies agreed within 0.13 meV per atom in nine of ten, but about one magnetic run in fifty ended in another state."}, "notes": ["The hull is built from a list of measured and predicted phases of these elements, in the same method. Most of those were relaxed by a learned potential and then loosely by DFT, which in a few left the potential's cell as it was.", "The formation energy leaves out zero-point energy, which matters with so much hydrogen.", "A label such as Na1 counts that element's sites, in the structure's order.", "Our list of phases has no other structure of this formula, so none was compared.", "The gap in r²SCAN+rVV10 is typically 20 to 30% too narrow, by our tests."], "structure": {"cell": {"a": 12.746, "b": 10.876, "c": 8.043, "beta": 107.72}, "sites": [["Na", "4c", 0.1445, 0, 0.5898], ["Na", "4c", 0.1659, 0.2955, 0.3211], ["Ge", "2a", 0, 0.7152, 0], ["O", "4c", 0.0072, 0.0229, 0.3069], ["O", "4c", 0.0298, 0.2836, 0.8159], ["O", "4c", 0.141, 0.7858, 0.5533], ["O", "4c", 0.1416, 0.2147, 0.5785], ["O", "4c", 0.1709, 0.151, 0.0929], ["O", "4c", 0.1869, 0.4916, 0.4779], ["O", "4c", 0.2229, 0.437, 0.1416], ["H", "4c", 0.0386, 0.9674, 0.2379], ["H", "4c", 0.0104, 0.1042, 0.2604], ["H", "4c", 0.0404, 0.3729, 0.8294], ["H", "4c", 0.0823, 0.247, 0.9199], ["H", "4c", 0.091, 0.2439, 0.6399], ["H", "4c", 0.1034, 0.7298, 0.6119], ["H", "4c", 0.1139, 0.7662, 0.4297], ["H", "4c", 0.1213, 0.5334, 0.4025], ["H", "4c", 0.1514, 0.0636, 0.0845], ["H", "4c", 0.1693, 0.4898, 0.0599], ["H", "4c", 0.1804, 0.4984, 0.5941], ["H", "4c", 0.213, 0.241, 0.6592], ["H", "4c", 0.248, 0.1506, 0.095], ["H", "4c", 0.2345, 0.9022, 0.9306], ["Se", "4c", 0.0484, 0.5893, 0.7946], ["Se", "4c", 0.1504, 0.8408, 0.1378]], "relaxed_in": "r²SCAN+rVV10", "before_relaxation": {"source": "a measured one from the Crystallography Open Database", "space_group": "C2", "cell": {"a": 12.862, "b": 11.205, "c": 8.141, "beta": 107.4}, "sites": [["Na", "4c", 0.147, 0, 0.5812], ["Na", "4c", 0.1666, 0.295, 0.3205], ["Ge", "2a", 0, 0.7218, 0], ["O", "4c", 0.001, 0.0197, 0.3009], ["O", "4c", 0.0263, 0.301, 0.8086], ["O", "4c", 0.14, 0.7891, 0.5511], ["O", "4c", 0.1478, 0.2094, 0.5865], ["O", "4c", 0.1702, 0.1527, 0.0882], ["O", "4c", 0.1811, 0.4889, 0.4795], ["O", "4c", 0.2222, 0.441, 0.1442], ["H", "4c", 0.002, 0.9698, 0.199], ["H", "4c", 0.04, 0.0818, 0.278], ["H", "4c", 0.057, 0.3878, 0.824], ["H", "4c", 0.086, 0.2568, 0.861], ["H", "4c", 0.087, 0.2328, 0.627], ["H", "4c", 0.092, 0.7818, 0.61], ["H", "4c", 0.108, 0.7798, 0.429], ["H", "4c", 0.127, 0.5278, 0.473], ["H", "4c", 0.147, 0.0868, 0.096], ["H", "4c", 0.173, 0.5048, 0.123], ["H", "4c", 0.2, 0.4418, 0.55], ["H", "4c", 0.217, 0.2338, 0.667], ["H", "4c", 0.239, 0.1428, 0.138], ["H", "4c", 0.248, 0.9278, 0.926], ["Se", "4c", 0.0468, 0.6012, 0.797], ["Se", "4c", 0.149, 0.8439, 0.134]]}}, "values": {"formation_energy_eV_per_atom": -1.076, "energy_above_hull_meV_per_atom": 0, "cohesive_energy_eV_per_atom": 3.52, "band_gap_eV": 2.73, "gap_is_direct": false, "least_direct_gap_eV": 2.76, "density_g_per_cm3": 2.29, "volume_Å3_per_atom": 10.41, "magnetic_order": "none", "dimensions_of_bonding": 2, "is_polar": true, "nearest_neighbours_Å": {"O–H": 0.97, "H–Se": 2.27, "Ge–Se": 2.34, "Na–O": 2.34}, "neighbours": {"Na1 and Na2": "6 O at 2.34 to 2.45 Å [NaO₆ octahedron, angles 75 to 118°]", "Ge": "4 Se (2 at 2.34 and 2 at 2.37 Å) [GeSe₄ tetrahedron]", "O1, O3, O4, O6 and O7": "2 H at 0.97 to 0.99 Å (101 to 106° apart) and 2 Na at 2.34 to 2.45 Å (Na–O–Na 83 to 114°)", "O2 and O5": "2 H at 0.98 Å (103 to 106° apart) and 1 Na at 2.40 to 2.43 Å", "H1, H3, H6, H8, H9, H10, H12 and H14": "1 O at 0.98 to 0.99 Å, facing 1 Se at 2.27 to 2.47 Å (O–H···Se 163 to 171°)", "H2": "1 O at 0.97 Å, facing 1 O at 2.06 Å (O–H···O 161°)", "H4 and H5": "1 O at 0.98 Å, facing 1 O at 1.83 to 1.86 Å (O–H···O 162 to 169°)", "H7 and H13": "1 O at 0.97 to 0.98 Å, facing 1 Se at 2.56 to 2.66 Å (O–H···Se 137 to 156°)", "H11": "1 O at 0.97 Å, facing 1 Se at 2.84 Å (O–H···Se 145°)", "Se1": "3 H (1 at 2.34, 1 at 2.37 and 1 at 2.38 Å) (bonded to other atoms) and 1 Ge at 2.37 Å", "Se2": "3 H (1 at 2.27, 1 at 2.30 and 1 at 2.34 Å) (bonded to other atoms) and 1 Ge at 2.34 Å"}, "shortest_distances_of_other_pairs_Å": {"Na–Na": 3.2}, "lowest_mixture_of_other_formulas": [{"formula": "Na2GeSe3·8H2O", "space_group": "P2_1/c", "share_of_atoms": 0.588, "formation_energy_eV_per_atom": -1.043, "structure_is_from": "the Materials Project"}, {"formula": "Na2Se·5H2O", "space_group": "Cmcm", "share_of_atoms": 0.353, "formation_energy_eV_per_atom": -1.129, "structure_is_by_analogy": true}, {"formula": "H2O", "space_group": "R-3", "share_of_atoms": 0.059, "formation_energy_eV_per_atom": -1.067, "structure_is_from": "the Materials Project"}], "energy_above_that_mixture_meV_per_atom": -1}, "measured": ["The calculation began from the structure of COD 1534018 (Krebs and Jacobsen, Zeitschrift für anorganische und allgemeine Chemie 421, 97, 1976).", "Measured on Na4GeSe4(H2O)14 (monoclinic): density 2.173 g/cm³ (calculated from X-ray cell).", "Measured on Na4GeSe4(H2O)14 (monoclinic): density 2.15 g/cm³ (directly measured).", "Measured: volume 10.98 Å³/atom (diffraction)."], "notes_on_the_results": {"notes": ["DFT reaches this structure both by itself and after a learned potential has taken the relaxation's first steps. No distortion of lower symmetry was looked for, except any that an order of spins or orbitals brings, so the crystal may be unstable against one.", "Its volume ends 5% smaller than in the measured structure from which it began. The calculation leaves out thermal and zero-point expansion.", "Through its 6 O, Na1 shares a face with 1 Na, an edge with 1 Na, and a corner with 1 Na (Na–O–Na 114°). Through its 6 O, Na2 shares a face with 1 Na, and a corner with 1 Na (Na–O–Na 114°). Through its 4 Se, Ge shares no corner.", "The strongest bonds, judged by their lengths, form layers and separate GeSe₄ groups, and the shortest contact between those is O–H at 1.83 Å. That joins two of one kind of part, and not parts of different kinds. Between atoms other than H it is O–O at 2.80 Å.", "The formation energy is relative to bcc Na, diamond Ge, O₂ molecules, H₂ molecules and trigonal Se.", "The relaxed crystal is itself among the listed phases, one from the Materials Project, and the Materials Project or the COD lists a sample in its space group.", "No moments survive from a start with parallel spins.", "The band gap is indirect, from a point near k = (0.61, 0, −0.56) to Γ. The least direct gap lies at Γ. Here k is in the reciprocal axes of the conventional cell."]}, "run_times": {"relaxation_and_ground_state": ["The learned potential PET-MAD, first guess at the structure, which DFT may not use (51 atoms): 18 s on 4 vCPUs (Intel Xeon).", "r²SCAN+rVV10 single point, 2 runs (51 atoms, 18 k-points, spin-polarised): 19 to 20 s each on 16 vCPUs (AMD EPYC).", "r²SCAN+rVV10 relaxation, 4 runs (51 atoms): from 15 s (12 k-points, 5 steps) to 32 s (18 k-points, 7 steps) on 16 vCPUs (AMD EPYC), summing to 94 s.", "r²SCAN+rVV10 single point with band energies, 2 runs (51 atoms, 18 k-points): 19 s (bands at 24 k-points) and 21 s (bands at 35 k-points) on 16 vCPUs (AMD EPYC).", "Together these used 47 vCPU-minutes."]}}